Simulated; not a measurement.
{"series": "NH₂, at the dangling bond that H110 leaves in a stack of SiO₂ on Si(001) (model 3), and in stacks of the same bonding, by the channel's share of Ge", "what_changes": "the channel's share of Ge", "about": "These values are gathered from the members' own records, and the series may have further members that aren't given here. A pair of members is compared in the methods that have both. The methods disagree on it if two put it in opposite orders, each by more than any stated margin, and it's otherwise too close to tell if one is within that margin. Signs are counted likewise. A percentage is null where the mean size is within the margin. Agreement between methods doesn't show that they're right.", "quantities": [{"quantity": "the binding energy against the free atoms or radicals, in eV, with the Fermi level at mid-gap in the material that each member names", "methods_and_checks": [{"for": ["25%: a dangling bond on Si, backed by three Si, with Si₀.₇₅Ge₀.₂₅"], "about": "Plane-wave PAW DFT, with waves that fade out about a cutoff of 510 eV and end at 561, the one k-point (¼, ¼, ¼) and 0.01 eV of Gaussian smearing. The meta-GGA r²SCAN and the screened hybrid HSE06 each relaxed all the atoms, at a fixed lattice. The learned potential PET-MAD proposed the forms. Each defect is in its lowest held charge, and a group such as OH is whole unless a note says otherwise. A layer's band edges are calculated apart, in the same functional on a k-mesh, and lined up by the potential at its inner atoms. They are the bulk material's, and lack a thin layer's confinement, though a monolayer's are those of the lone sheet. A crystal's have r²SCAN's shift from spin–orbit coupling, which nothing else has, and a glass's lie in the tails of its bands. Against 10 measured activation energies of H₂'s reaction with dangling bonds and of the H's loss, with zero-point terms, HSE06 was 0.35 eV off on average (16% of their size). That missed our marks, but beat predicting no change between like cases. The others' mean misses were: HISS 0.36 eV (17%), r²SCAN 0.39 eV (18%). At the Si and Ge of a channel, its barriers counted from H₂ in the gas were on average 0.33 eV too low (21%), and its energies to free an H atom 0.48 eV too high (18%). Some of the measured barriers count from H₂ dissolved in the oxide, which could move that first error by 0.1 eV (6%) either way. Those are all in Si, SiGe, SiC or SiO₂, and no other material's, passivant's or step's energy was checked. r²SCAN's anharmonic X–H stretches were on average 2.6% from 12 measured ones, some of them on free surfaces. That failed our check, as it did no better between like cases than predicting no change. Against 10 measured levels of dangling bonds at Si and SiC under SiO₂, HSE06 was 0.58 eV off on average (28% of the gap). That failed our check, as it did no better between like cases than predicting no change. On Si its +1/0 levels were on average 0.31 eV too low (28%), and its 0/−1 levels 0.13 eV too high (12%). On SiC those of a C adatom over a second-layer C, which may not be the measured centre, were 2.01 eV too high (62%). Against 46 measured levels of main-group defects in bulk crystals, placed in the middle of such stacks' channels, HSE06 gave a value for 43, and was 0.13 eV off on average (7% of the gap). That missed our marks, but beat predicting no change between like cases. Against 24 measured levels of transition metals placed likewise, HSE06 was 0.18 eV off on average (13% of the gap). That passed our check. Against 9 measured levels in insulators, which are less surely assigned, HSE06 gave a value for 7, and was 0.54 eV off on average (8% of the insulator's calculated gap), mostly too low. That missed our marks, but beat predicting no change between like cases. Against 36 measured valence offsets at insulators, HSE06 was 0.73 eV off on average (36% of their size), mostly too low. That missed our marks, but beat predicting no change between like cases. HSE06's isotropic hyperfine couplings were a median of 22% from 9 measured ones. That missed our marks, but beat predicting no change between like cases. On SiO₂ on strained Si₀.₇₅Ge₀.₂₅(001): The disorder of so small a cell leaves a built-in field of about 0.5 V/nm in the film, in HSE06, which shifts its levels with depth. The alloy's order has two planes of pure Si and two of half Ge in turn, which a trend with depth will follow. The three planes beside interface 2 have no Ge."}, {"for": ["50%: a dangling bond on Si, backed by two Si and one Ge, with Si₀.₅Ge₀.₅"], "about": "Plane-wave PAW DFT, with waves that fade out about a cutoff of 510 eV and end at 561, the one k-point (¼, ¼, ¼) and 0.01 eV of Gaussian smearing. The meta-GGA r²SCAN and the screened hybrid HSE06 each relaxed all the atoms, at a fixed lattice. The learned potential PET-MAD proposed the forms. Each defect is in its lowest held charge, and a group such as OH is whole unless a note says otherwise. A layer's band edges are calculated apart, in the same functional on a k-mesh, and lined up by the potential at its inner atoms. They are the bulk material's, and lack a thin layer's confinement, though a monolayer's are those of the lone sheet. A crystal's have r²SCAN's shift from spin–orbit coupling, which nothing else has, and a glass's lie in the tails of its bands. Against 10 measured activation energies of H₂'s reaction with dangling bonds and of the H's loss, with zero-point terms, HSE06 was 0.35 eV off on average (16% of their size). That missed our marks, but beat predicting no change between like cases. The others' mean misses were: HISS 0.36 eV (17%), r²SCAN 0.39 eV (18%). At the Si and Ge of a channel, its barriers counted from H₂ in the gas were on average 0.33 eV too low (21%), and its energies to free an H atom 0.48 eV too high (18%). Some of the measured barriers count from H₂ dissolved in the oxide, which could move that first error by 0.1 eV (6%) either way. Those are all in Si, SiGe, SiC or SiO₂, and no other material's, passivant's or step's energy was checked. r²SCAN's anharmonic X–H stretches were on average 2.6% from 12 measured ones, some of them on free surfaces. That failed our check, as it did no better between like cases than predicting no change. Against 10 measured levels of dangling bonds at Si and SiC under SiO₂, HSE06 was 0.58 eV off on average (28% of the gap). That failed our check, as it did no better between like cases than predicting no change. On Si its +1/0 levels were on average 0.31 eV too low (28%), and its 0/−1 levels 0.13 eV too high (12%). On SiC those of a C adatom over a second-layer C, which may not be the measured centre, were 2.01 eV too high (62%). Against 46 measured levels of main-group defects in bulk crystals, placed in the middle of such stacks' channels, HSE06 gave a value for 43, and was 0.13 eV off on average (7% of the gap). That missed our marks, but beat predicting no change between like cases. Against 24 measured levels of transition metals placed likewise, HSE06 was 0.18 eV off on average (13% of the gap). That passed our check. Against 9 measured levels in insulators, which are less surely assigned, HSE06 gave a value for 7, and was 0.54 eV off on average (8% of the insulator's calculated gap), mostly too low. That missed our marks, but beat predicting no change between like cases. Against 36 measured valence offsets at insulators, HSE06 was 0.73 eV off on average (36% of their size), mostly too low. That missed our marks, but beat predicting no change between like cases. HSE06's isotropic hyperfine couplings were a median of 22% from 9 measured ones. That missed our marks, but beat predicting no change between like cases. For SiO₂ on strained Si₀.₅Ge₀.₅(001), the HSE06 barrier for electrons from Si₀.₅Ge₀.₅ into amorphous SiO₂, as a mean over its interfaces, is 0.70 eV (23%) under one laboratory's measurement. On SiO₂ on strained Si₀.₅Ge₀.₅(001): The disorder of so small a cell leaves a built-in field of about 0.5 V/nm in the film, in HSE06, which shifts its levels with depth."}], "members": [{"member": "25%: a dangling bond on Si, backed by three Si, with Si₀.₇₅Ge₀.₂₅", "note": "The stack was built round an H atom at this site, so a larger passivant may have less room than one that was there as the insulator grew.", "HSE06": 3.43, "HISS": 3.51, "r²SCAN": 3.48}, {"member": "50%: a dangling bond on Si, backed by two Si and one Ge, with Si₀.₅Ge₀.₅", "note": "The stack was built round an H atom at this site, so a larger passivant may have less room than one that was there as the insulator grew.", "HSE06": 3.43, "HISS": 3.52, "r²SCAN": 3.48}], "agreement": {"margin": 0.05, "all methods": {"on_each_member's_sign": {"agree": 2, "disagree": 0}, "on_each_pair's_order": {"agree": 0, "disagree": 0, "too_close_to_tell": 1}}, "HISS against HSE06": {"on_each_member's_sign": {"agree": 2, "disagree": 0}, "on_each_pair's_order": {"agree": 0, "disagree": 0, "too_close_to_tell": 1}, "mean_difference": 0.085, "mean_absolute_difference_as_percent_of_the_mean_size": 2.5, "mean_absolute_difference_in_changes_between_members_as_percent_of_their_mean_size": null}, "r²SCAN against HSE06": {"on_each_member's_sign": {"agree": 2, "disagree": 0}, "on_each_pair's_order": {"agree": 0, "disagree": 0, "too_close_to_tell": 1}, "mean_difference": 0.05, "mean_absolute_difference_as_percent_of_the_mean_size": 1.5, "mean_absolute_difference_in_changes_between_members_as_percent_of_their_mean_size": null}}}, {"quantity": "the energy that passivation takes up, in eV, with atoms exchanged with their elements and the Fermi level at mid-gap in the material that each member names", "methods_and_checks": [{"for": ["25%: a dangling bond on Si, backed by three Si, with Si₀.₇₅Ge₀.₂₅"], "about": "Plane-wave PAW DFT, with waves that fade out about a cutoff of 510 eV and end at 561, the one k-point (¼, ¼, ¼) and 0.01 eV of Gaussian smearing. The meta-GGA r²SCAN and the screened hybrid HSE06 each relaxed all the atoms, at a fixed lattice. The learned potential PET-MAD proposed the forms. Each defect is in its lowest held charge, and a group such as OH is whole unless a note says otherwise. A layer's band edges are calculated apart, in the same functional on a k-mesh, and lined up by the potential at its inner atoms. They are the bulk material's, and lack a thin layer's confinement, though a monolayer's are those of the lone sheet. A crystal's have r²SCAN's shift from spin–orbit coupling, which nothing else has, and a glass's lie in the tails of its bands. Against 10 measured activation energies of H₂'s reaction with dangling bonds and of the H's loss, with zero-point terms, HSE06 was 0.35 eV off on average (16% of their size). That missed our marks, but beat predicting no change between like cases. The others' mean misses were: HISS 0.36 eV (17%), r²SCAN 0.39 eV (18%). At the Si and Ge of a channel, its barriers counted from H₂ in the gas were on average 0.33 eV too low (21%), and its energies to free an H atom 0.48 eV too high (18%). Some of the measured barriers count from H₂ dissolved in the oxide, which could move that first error by 0.1 eV (6%) either way. Those are all in Si, SiGe, SiC or SiO₂, and no other material's, passivant's or step's energy was checked. r²SCAN's anharmonic X–H stretches were on average 2.6% from 12 measured ones, some of them on free surfaces. That failed our check, as it did no better between like cases than predicting no change. Against 10 measured levels of dangling bonds at Si and SiC under SiO₂, HSE06 was 0.58 eV off on average (28% of the gap). That failed our check, as it did no better between like cases than predicting no change. On Si its +1/0 levels were on average 0.31 eV too low (28%), and its 0/−1 levels 0.13 eV too high (12%). On SiC those of a C adatom over a second-layer C, which may not be the measured centre, were 2.01 eV too high (62%). Against 46 measured levels of main-group defects in bulk crystals, placed in the middle of such stacks' channels, HSE06 gave a value for 43, and was 0.13 eV off on average (7% of the gap). That missed our marks, but beat predicting no change between like cases. Against 24 measured levels of transition metals placed likewise, HSE06 was 0.18 eV off on average (13% of the gap). That passed our check. Against 9 measured levels in insulators, which are less surely assigned, HSE06 gave a value for 7, and was 0.54 eV off on average (8% of the insulator's calculated gap), mostly too low. That missed our marks, but beat predicting no change between like cases. Against 36 measured valence offsets at insulators, HSE06 was 0.73 eV off on average (36% of their size), mostly too low. That missed our marks, but beat predicting no change between like cases. HSE06's isotropic hyperfine couplings were a median of 22% from 9 measured ones. That missed our marks, but beat predicting no change between like cases. On SiO₂ on strained Si₀.₇₅Ge₀.₂₅(001): The disorder of so small a cell leaves a built-in field of about 0.5 V/nm in the film, in HSE06, which shifts its levels with depth. The alloy's order has two planes of pure Si and two of half Ge in turn, which a trend with depth will follow. The three planes beside interface 2 have no Ge."}, {"for": ["50%: a dangling bond on Si, backed by two Si and one Ge, with Si₀.₅Ge₀.₅"], "about": "Plane-wave PAW DFT, with waves that fade out about a cutoff of 510 eV and end at 561, the one k-point (¼, ¼, ¼) and 0.01 eV of Gaussian smearing. The meta-GGA r²SCAN and the screened hybrid HSE06 each relaxed all the atoms, at a fixed lattice. The learned potential PET-MAD proposed the forms. Each defect is in its lowest held charge, and a group such as OH is whole unless a note says otherwise. A layer's band edges are calculated apart, in the same functional on a k-mesh, and lined up by the potential at its inner atoms. They are the bulk material's, and lack a thin layer's confinement, though a monolayer's are those of the lone sheet. A crystal's have r²SCAN's shift from spin–orbit coupling, which nothing else has, and a glass's lie in the tails of its bands. Against 10 measured activation energies of H₂'s reaction with dangling bonds and of the H's loss, with zero-point terms, HSE06 was 0.35 eV off on average (16% of their size). That missed our marks, but beat predicting no change between like cases. The others' mean misses were: HISS 0.36 eV (17%), r²SCAN 0.39 eV (18%). At the Si and Ge of a channel, its barriers counted from H₂ in the gas were on average 0.33 eV too low (21%), and its energies to free an H atom 0.48 eV too high (18%). Some of the measured barriers count from H₂ dissolved in the oxide, which could move that first error by 0.1 eV (6%) either way. Those are all in Si, SiGe, SiC or SiO₂, and no other material's, passivant's or step's energy was checked. r²SCAN's anharmonic X–H stretches were on average 2.6% from 12 measured ones, some of them on free surfaces. That failed our check, as it did no better between like cases than predicting no change. Against 10 measured levels of dangling bonds at Si and SiC under SiO₂, HSE06 was 0.58 eV off on average (28% of the gap). That failed our check, as it did no better between like cases than predicting no change. On Si its +1/0 levels were on average 0.31 eV too low (28%), and its 0/−1 levels 0.13 eV too high (12%). On SiC those of a C adatom over a second-layer C, which may not be the measured centre, were 2.01 eV too high (62%). Against 46 measured levels of main-group defects in bulk crystals, placed in the middle of such stacks' channels, HSE06 gave a value for 43, and was 0.13 eV off on average (7% of the gap). That missed our marks, but beat predicting no change between like cases. Against 24 measured levels of transition metals placed likewise, HSE06 was 0.18 eV off on average (13% of the gap). That passed our check. Against 9 measured levels in insulators, which are less surely assigned, HSE06 gave a value for 7, and was 0.54 eV off on average (8% of the insulator's calculated gap), mostly too low. That missed our marks, but beat predicting no change between like cases. Against 36 measured valence offsets at insulators, HSE06 was 0.73 eV off on average (36% of their size), mostly too low. That missed our marks, but beat predicting no change between like cases. HSE06's isotropic hyperfine couplings were a median of 22% from 9 measured ones. That missed our marks, but beat predicting no change between like cases. For SiO₂ on strained Si₀.₅Ge₀.₅(001), the HSE06 barrier for electrons from Si₀.₅Ge₀.₅ into amorphous SiO₂, as a mean over its interfaces, is 0.70 eV (23%) under one laboratory's measurement. On SiO₂ on strained Si₀.₅Ge₀.₅(001): The disorder of so small a cell leaves a built-in field of about 0.5 V/nm in the film, in HSE06, which shifts its levels with depth."}], "members": [{"member": "25%: a dangling bond on Si, backed by three Si, with Si₀.₇₅Ge₀.₂₅", "note": "The stack was built round an H atom at this site, so a larger passivant may have less room than one that was there as the insulator grew.", "HSE06": -1.95, "HISS": -2.16, "r²SCAN": -2.0}, {"member": "50%: a dangling bond on Si, backed by two Si and one Ge, with Si₀.₅Ge₀.₅", "note": "The stack was built round an H atom at this site, so a larger passivant may have less room than one that was there as the insulator grew.", "HSE06": -1.95, "HISS": -2.17, "r²SCAN": -2.0}], "agreement": {"margin": 0.05, "all methods": {"on_each_member's_sign": {"agree": 2, "disagree": 0}, "on_each_pair's_order": {"agree": 0, "disagree": 0, "too_close_to_tell": 1}}, "HISS against HSE06": {"on_each_member's_sign": {"agree": 2, "disagree": 0}, "on_each_pair's_order": {"agree": 0, "disagree": 0, "too_close_to_tell": 1}, "mean_difference": -0.215, "mean_absolute_difference_as_percent_of_the_mean_size": 11.0, "mean_absolute_difference_in_changes_between_members_as_percent_of_their_mean_size": null}, "r²SCAN against HSE06": {"on_each_member's_sign": {"agree": 2, "disagree": 0}, "on_each_pair's_order": {"agree": 0, "disagree": 0, "too_close_to_tell": 1}, "mean_difference": -0.05, "mean_absolute_difference_as_percent_of_the_mean_size": 2.6, "mean_absolute_difference_in_changes_between_members_as_percent_of_their_mean_size": null}}}]}